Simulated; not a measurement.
{"formula": "VCo5Ir6", "space_group": "Immm", "property": "electric field gradients and quadrupole couplings", "method": {"name": "r²SCAN", "program": "dft", "known_error": "These runs use the DFT code's usual PAW data, as the ground state did."}, "notes": ["The gradients are for atoms at rest. Vzz is the tensor's principal value of largest size. A coupling is the size of eQVzz/h, for the isotope's tabulated quadrupole moment Q (Stone, IAEA, INDC(NDS)-0833, 2021). A site's number counts its element's sites in the structure's order.", "Spin–orbit coupling is left out, which can move the gradients at and beside Ir. In our tests it moved some heavy elements' by next to nothing, and Bi's in Bi₂Se₃ by over half.", "The gradients are those of the magnetic state, whose order, uneven filling of the orbitals or slight distortion can give a site a gradient or an asymmetry that the structure's symmetry forbids. Where it makes a site's atoms differ, the largest is given. An NQR line leaves out the hyperfine field of that order, which would split it.", "The remaining notes are on the crystal's structure and ground state.", "r²SCAN puts the magnetic metals Cr, Fe and Co too low in energy beside many of their compounds, so one that has been made can seem unstable, most of all where that element is among its competing phases.", "r²SCAN can give a metal moments that are too large, or that the real one lacks, and can choose the wrong order."], "caution": "Some of these results are doubtful; see the notes after them.", "structure": {"cell": {"a": 3.796, "b": 7.117, "c": 11.377}, "sites": [["V", "2a", 0, 0, 0], ["Co", "2d", 0.5, 0, 0.5], ["Co", "4i", 0, 0, 0.3339], ["Co", "4j", 0.5, 0, 0.1631], ["Ir", "4h", 0, 0.2509, 0.5], ["Ir", "8l", 0, 0.2495, 0.1668]], "relaxed_in": "r²SCAN", "starting_structure": "a calculated one from the Alexandria database"}, "values": {"sites": {"V": {"Vzz_1e21_V_per_m2": -1.36, "asymmetry": 0.18, "isotope": "51V", "quadrupole_coupling_size_MHz": 1.7, "highest_NQR_line_MHz": 0.364}, "Co1": {"Vzz_1e21_V_per_m2": -3.19, "asymmetry": 0.0, "isotope": "59Co", "quadrupole_coupling_size_MHz": 32.4, "highest_NQR_line_MHz": 6.94}, "Co2": {"Vzz_1e21_V_per_m2": 2.26, "asymmetry": 0.05, "isotope": "59Co", "quadrupole_coupling_size_MHz": 23.0, "highest_NQR_line_MHz": 4.92}, "Co3": {"Vzz_1e21_V_per_m2": -2.74, "asymmetry": 0.08, "isotope": "59Co", "quadrupole_coupling_size_MHz": 27.8, "highest_NQR_line_MHz": 5.96}, "Ir1": {"Vzz_1e21_V_per_m2": 12.7, "asymmetry": 0.19, "Vzz_axis": "along b", "isotope": "191Ir", "quadrupole_coupling_size_MHz": 251, "highest_NQR_line_MHz": 126}, "Ir2": {"Vzz_1e21_V_per_m2": 12.2, "asymmetry": 0.09, "Vzz_axis": "along b", "isotope": "191Ir", "quadrupole_coupling_size_MHz": 242, "highest_NQR_line_MHz": 121}}}, "ground_state": {"method": "r²SCAN", "program": "dft", "energy_above_hull_meV_per_atom": 99, "magnetic_order": "antiferromagnetic"}, "notes_on_the_results": {"notes": ["By Löwdin's projections in the DFT code, Ir1's d orbitals hold 7.99 electrons, and dxy + dx²−y² − (dxz + dyz)/2 − dz² is −0.07, with z along the axis of Vzz; Ir2's d orbitals hold 8.01 electrons, and dxy + dx²−y² − (dxz + dyz)/2 − dz² is −0.08, with z along the axis of Vzz. These counts move charge from anions to cations, so they compare only between sites with like neighbours, and to about 0.03 electron. A positive imbalance makes Vzz more positive, but uneven p orbitals, which aren't counted, often outweigh it.", "The gradient at Ir1 and Ir2 is less sure than the known error says.", "At V, Co1, Co2 and Co3, a coarser mesh of k-points may change the gradient by up to a quarter, or by 0.04 × 10²¹ V/m² where it is small."]}, "run_times": {"this_property": ["r²SCAN single point with electric field gradients (24 atoms, 576 k-points, spin-polarised): 83 s on 16 vCPUs (Intel Xeon).", "r²SCAN single point with electric field gradients on a coarser k-mesh as a check (24 atoms, 270 k-points, spin-polarised): 3.1 min on 16 vCPUs (Intel Xeon).", "r²SCAN single point (24 atoms, 270 k-points, spin-polarised): 69 s on 16 vCPUs (AMD EPYC).", "Together these used 90 vCPU-minutes."]}}